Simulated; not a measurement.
{"formula": "Y6Si2Se3S", "space_group": "C2/m", "property": "orbital make-up of the electronic states", "method": {"name": "r²SCAN, with Löwdin's projections of the states", "program": "our DFT code", "known_error": "In our tests on 61 crystals, our DFT code and VASP agreed within 0.05 eV on a centre and 1 point on a share nine times in ten, but another choice of orbitals often changes a share by 10 to 60% of itself, and typically moves a centre by 0.1 eV, or by 0.3 for an early metal's d and 0.7 for a metal's p."}, "notes": ["Our DFT code projects the states on free atoms' orbitals, made orthogonal by Löwdin's method, and our own script averages over energy, so counts and shares are approximate.", "A shell's centre is the mean energy of the middle 80% of its filled states, over all its element's atoms, and its marks are the means around their 10% and 90% points. Its count includes its share of the bonds, so a formally empty shell has one too.", "Energies are from the Fermi level, and states are counted down to −17 eV. A shell may have gaps between its marks, so its centre is a mean and needn't be a level. Weight in a distant band can pull a mark far out, and the centre too.", "Densities of states are of both spins, and are converged to about 5%, except beside narrow peaks and in dips. Those at the Fermi level are averaged over about 0.1 eV, so beside a steep edge they take in its tail.", "The rest of the states lies in shells that aren't named, such as most elements' outer s, or in no orbital, as between the atoms. Most metals' empty p shells aren't projected on, so their neighbours' counts and shares take in part of that weight.", "The d shell of Y is wide enough to take in part of the neighbours' states, so its weight in the filled states and at the Fermi level can be too high.", "These states are calculated without spin–orbit coupling, which would split Se 4p."], "values": {"filled_shells": {"Y 4d": {"electrons_per_atom": 2.0, "centre_eV": null, "lower_mark_eV": null, "upper_mark_eV": -0.7}, "Si 3p": {"electrons_per_atom": 3.2, "centre_eV": -1.93, "lower_mark_eV": -3.2, "upper_mark_eV": -1.2}, "Se 4p": {"electrons_per_atom": 4.7, "centre_eV": -4.62, "lower_mark_eV": -5.6, "upper_mark_eV": -3.6}, "S 3p": {"electrons_per_atom": 4.7, "centre_eV": -5.19, "lower_mark_eV": -6.0, "upper_mark_eV": -4.2}}, "states_at_the_fermi_level_per_eV_per_atom": 0.29, "mean_states_per_eV_per_atom_in_ranges_from_the_fermi_level": {"−1.5 to 0 eV": 0.26, "−0.3 to 0 eV": 0.25, "0 to 0.3 eV": 0.3, "0 to 1.5 eV": 0.45}, "shares_at_the_fermi_level_percent": {"Y 4d": 81, "Si 3p": 6, "Se 4p": 6, "S 3p": 1, "the rest": 5}, "states_at_the_fermi_level_per_eV_per_atom_of_its_element": {"Y 4d": 0.47, "Si 3p": 0.11, "Se 4p": 0.064, "S 3p": 0.049}}, "structure": {"cell": {"a": 17.843, "b": 4.069, "c": 8.199, "beta": 103.87}, "sites": [["Y", "4i", 0.1648, 0, 0.5951], ["Y", "4i", 0.1695, 0, 0.0752], ["Y", "4i", 0.4939, 0, 0.2547], ["Si", "4i", 0.3342, 0, 0.1688], ["Se", "2a", 0, 0, 0], ["Se", "4i", 0.3358, 0, 0.6647], ["S", "2c", 0, 0, 0.5]], "relaxed_in": "r²SCAN", "starting_structure": "a calculated one from the Alexandria database"}, "ground_state": {"method": "r²SCAN", "program": "our DFT code", "energy_above_hull_meV_per_atom": 18, "magnetic_order": "none"}, "notes_on_the_results": {"notes": ["Part of Y 4d lies far down, among the s bands, which pull its lower mark down to −9.0 eV, and can pull its centre too, which comes out at −3.33 eV, so neither is given as a value.", "Within 1.5 eV of the Fermi level the density of states, per eV and atom and averaged over about 0.1 eV, is highest (0.76) at the lower end of that range. Within 1.5 eV of the Fermi level it is lowest (0.10) at −0.80 eV."]}, "run_times": {"this_property": ["Our DFT code, r²SCAN single point with density of states (12 atoms, 405 k-points, 2,601-point k-mesh for the density of states): 92 s on 16 vCPUs (AMD EPYC)."]}}